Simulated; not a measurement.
{"formula": "BaZn(CO3)F2", "space_group": "P6_3/m", "property": "dielectric response", "method": {"name": "r²SCAN perturbation theory, at 0 K", "program": "dft", "known_error": "In our tests against measurements, in r²SCAN, electronic permittivities of main-group and closed-shell compounds were typically 4% too high (65 crystals), and static ones under 20 were 4% off (85, mostly measured at room temperature)."}, "notes": ["The indices and the reflectance, at normal incidence, hold well below the gap and above the vibrations, and the polarisability is by Clausius and Mossotti's relation. A single permittivity is a mean over directions, and the single index and the reflectance follow from the mean electronic permittivity. The principal indices are listed lowest first, and the birefringence is their spread.", "Tensors have x along a and y in the plane of a and b, and a Born tensor is that of the atom at its site's listed position, with a row for each direction of the field.", "The listed frequencies are harmonic, at Γ and transverse, with each degenerate set given once. Stability away from Γ wasn't calculated.", "The remaining notes are on the crystal's structure and ground state.", "The gap in r²SCAN is typically 20 to 30% too narrow, by our tests."], "values": {"static_permittivity": 10.4, "electronic_permittivity": 2.79, "ionic_permittivity": 7.59, "refractive_index": 1.67, "principal_refractive_indices": [1.599, 1.704, 1.704], "birefringence": 0.105, "reflectance_below_the_gap": 0.063, "electronic_polarisability_Å3_per_formula_unit": 8.92, "static_permittivity_tensor": [[11.6, 0, 0], [0, 11.6, 0], [0, 0, 7.84]], "electronic_permittivity_tensor": [[2.9, 0, 0], [0, 2.9, 0], [0, 0, 2.56]], "born_charges_e": [{"site": "Ba", "mean": 2.74, "tensor": [[2.79, -0.05, 0], [0.05, 2.79, 0], [0, 0, 2.66]]}, {"site": "Zn", "mean": 2.22, "tensor": [[2.22, 0.17, 0], [-0.17, 2.22, 0], [0, 0, 2.23]]}, {"site": "C", "mean": 2.28, "tensor": [[3.18, -0.31, 0], [0.31, 3.18, 0], [0, 0, 0.49]]}, {"site": "O", "mean": -1.58, "tensor": [[-1.68, -0.47, 0], [-0.65, -2.15, 0], [0, 0, -0.9]]}, {"site": "F", "mean": -1.26, "tensor": [[-1.22, -0.04, 0], [0.04, -1.22, 0], [0, 0, -1.34]]}], "infrared_active_frequencies_cm-1": [102, 124, 160, 213, 273, 364, 748, 834, 1457], "permittivity_that_each_adds": [2.56, 1.13, 2.3, 0.37, 0.73, 0.24, 0.01, 0.02, 0.22], "other_optical_frequencies_cm-1": [69, 89, 111, 118, 127, 178, 228, 239, 245, 261, 269, 273, 283, 388, 392, 407, 748, 844, 1101, 1101, 1460], "highest_polar_longitudinal_frequency_cm-1": 1541}, "structure": {"cell": {"a": 4.853, "c": 9.812}, "sites": [["Ba", "2b", 0, 0, 0], ["Zn", "2c", "1/3", "2/3", 0.25], ["C", "2d", "2/3", "1/3", 0.25], ["O", "6h", 0.3777, 0.1036, 0.25], ["F", "4f", "1/3", "2/3", 0.0456]], "relaxed_in": "r²SCAN", "starting_structure": "a measured one from the Crystallography Open Database"}, "ground_state": {"method": "r²SCAN", "program": "dft", "energy_above_hull_meV_per_atom": 0, "magnetic_order": "none"}, "notes_on_the_results": {"notes": ["Of the 7.59 that the ions add to the mean permittivity, 2.56 comes from the vibration at 102 cm⁻¹ (kinetic energy 54% Ba, 23% Zn and 14% O), 2.30 from that at 160 cm⁻¹ (80% F and 15% Zn) and 1.13 from that at 124 cm⁻¹ (54% Ba, 16% O, 16% Zn and 11% F). The polar vibrations' mean frequency, weighted by what each adds and taken over inverse squares, is 133 cm⁻¹.", "The lowest optical vibration's kinetic energy is 93% Ba, and the highest one's 74% C and 26% O.", "The structure's symmetry forbids piezoelectricity."]}, "run_times": {"this_property": ["r²SCAN DFPT Γ-point phonons, permittivity and Born charges with their ground state (16 atoms, 75 k-points, 75-point k-mesh for the density and further k-points of its own for the field's response): 21 s on 16 vCPUs (AMD EPYC)."]}}